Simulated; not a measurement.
{"formula": "ZnAs2", "space_group": "P2_1/c", "property": "point defect", "of": {"defect": "Ge on As's site", "site": ["As", "4e", 0.3852, 0.5759, 0.7194]}, "method": {"name": "DD-RSH-CAM supercell at one k-point, with the atoms held where r²SCAN left them after a search in PBEsol, and corrected for its size", "program": "VASP 6.6.1, with our DFT code for the band gap and the permittivities, and pydefect 0.10.1 for the correction", "known_error": "Four deep acceptors' levels were 0.4 to 1.2 eV deeper than measured."}, "notes": ["Those differ slightly, which adds to the error of any difference between the runs, and can by itself fail a check.", "Only the nearest neighbours are listed, so longer bonds may be left out.", "A shallow level's depth isn't the hybrid's own, since the model takes its mass and permittivity from the study in r²SCAN."], "caution": "Some of these results are doubtful; see the notes after them.", "structure": {"cell": {"a": 9.274, "b": 7.69, "c": 8.015, "beta": 102.48}, "sites": [["Zn", "4e", 0.0817, 0.2493, 0.3946], ["Zn", "4e", 0.3888, 0.6002, 0.2232], ["As", "4e", 0.067, 0.7442, 0.8924], ["As", "4e", 0.2377, 0.5127, 0.4329], ["As", "4e", 0.2434, 0.5082, 0.9364], ["As", "4e", 0.3852, 0.5759, 0.7194]], "relaxed_in": "r²SCAN", "starting_structure": "a measured one from the Crystallography Open Database"}, "values": {"host_band_gap_eV": 0.93, "stable_charges": [0, -1], "transition_levels": [{"charges": "0/-1", "above_valence_band_eV": 0.03, "below_conduction_band_eV": 0.9, "kind": "shallow acceptor"}]}, "ground_state": {"method": "r²SCAN", "program": "our DFT code", "energy_above_hull_meV_per_atom": 0, "magnetic_order": "none"}, "notes_on_the_results": {"notes": ["Charges from +1 to −1 were calculated, in a supercell of 48 atoms whose images lie 10.9 Å apart. There, at one mean-value k-point, away from Γ, VASP relaxed eight defect structures with PBEsol, and then, with r²SCAN, the best at each charge that the defect held. A relaxation stops, often at its first step in the second functional, once it is predicted to gain under 4 meV more in the first or 8 meV in the second, and that gain is counted. One that runs out of steps may have up to 50 meV left. The size correction (after Kumagai and Oba) uses a static permittivity of 11.2 to 12.5 by axis, from our DFT code's perturbation theory with r²SCAN. That functional gives this crystal a direct gap of only 0.52 eV, so the permittivity is a rough one, from a coarse k-mesh that avoids the points of high symmetry. Of three sites it is on the one that is lowest at a charge of −1, by 0.05 and 0.26 eV in PBEsol. Its other charges were started only there, and on another site its levels may differ. Of the four sites that As has, only three were calculated.", "VASP then ran DD-RSH-CAM on two of the defect's structures and on the perfect cell, with the atoms held. Those are the states that were stable in r²SCAN or might become so, and the hybrid hasn't tested any other charge. The valence-band top is the perfect cell's highest level, moved by r²SCAN's step from its k-point to the true top, and the gap of 0.9 eV is DD-RSH-CAM's by our DFT code. DD-RSH-CAM's share of exact exchange falls from 100% at short range to 9% at long range, which is the inverse of the crystal's electronic permittivity, and is half way between at 0.4 Å.", "As the Fermi level rises through the gap, the defect's charge goes from 0 to −1. (0/−1) is shallow: no deeper state of its hole was found, and a hydrogen-like model with a calculated band mass of 0.3 free-electron masses binds it by roughly 0.03 eV. No positive state was found to be stable in the gap.", "Counting from the valence-band top, the study from r²SCAN's energies, in HSE06's gap of 0.9 eV, has (0/−1) shallow, about 0.03 eV from the valence-band top by a hydrogen-like model.", "At a charge of −1, it has 2 Zn at 2.39 to 2.43 Å and 2 As at 2.46 Å, where As had 2 Zn at 2.45 to 2.49 Å and 2 As at 2.45 Å.", "In DD-RSH-CAM some of the charge is in a band at a charge of 0, so that state is left out.", "These further numbers aren't settled. A state at a charge of 0 isn't counted, since some of the charge is in a band. If it is counted, then by DD-RSH-CAM's own states, at 0 and −1, (0/−1) lies 0.30 eV above the valence-band top. The energy of so spread a hole depends on the cell. At its one k-point, the perfect crystal's highest filled level lies 0.18 eV below the valence-band top, and the hole gains up to 0.16 eV by exchange with itself.", "The remaining notes are on the crystal's structure and ground state.", "At its size, the gap in r²SCAN is typically 20 to 40% too narrow, by our tests, and can be under half the real one."]}, "run_times": {"this_property": ["Our DFT code, r²SCAN DFPT permittivity and Born charges with their ground state (24 atoms, 72 k-points, further k-points of its own for the field's response): 11 min on 16 vCPUs (AMD EPYC).", "Our DFT code, RPA@r²SCAN dielectric matrix at one q-point with its ground state (24 atoms, 1 k-point, 2,328 empty bands, 100 eV screening cutoff): 48 s on 16 vCPUs (AMD EPYC).", "Our DFT code, DD-RSH-CAM single point (24 atoms, 30 k-points): 3.9 min on 32 vCPUs (AMD EPYC).", "Our DFT code, DD-RSH-CAM's screened stand-in single point with band energies (24 atoms, 30 k-points, bands at 2 k-points): 5.0 min on 32 vCPUs (AMD EPYC).", "Our DFT code, r²SCAN single point (24 atoms, 3×3×3 k-mesh): 22 s on 4 vCPUs (AMD EPYC).", "Our DFT code, HSE06 single point with band energies (24 atoms, 30 k-points, bands at 2 k-points): 3.9 min on 32 vCPUs (AMD EPYC).", "Our DFT code, r²SCAN single point with band energies (24 atoms, 36 k-points, bands at 4 k-points): 10 s on 16 vCPUs (AMD EPYC).", "Our DFT code, r²SCAN DFPT permittivity and Born charges with their ground state (24 atoms, 18 k-points): 9.9 min on 16 vCPUs (AMD EPYC).", "Our DFT code, r²SCAN DFPT Γ-point phonons with their ground state (24 atoms, 18 k-points): 60 min on 16 vCPUs (AMD EPYC).", "pydefect, finite-size charge corrections, 8 runs: 2 to 3 s each on 4 vCPUs (AMD EPYC), summing to 17 s.", "Its runs, timed or not, include those on the perfect crystal, and the semilocal search for the defect's structures."]}}